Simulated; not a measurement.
{"series": "Capture at the (+2/+1) level of v_O in bixbyite In₂O₃, alone and with a neighbouring defect", "what_changes": "the neighbour", "about": "These values are gathered from the members' own records, and the series may have further members that aren't given here. A pair of members is compared in the methods that have both. The methods disagree on it if two put it in opposite orders, each by more than any stated margin, and it's otherwise too close to tell if one is within that margin. Signs are counted likewise. A percentage is null where the mean size is within the margin. Agreement between methods doesn't show that they're right.", "quantities": [{"quantity": "the level above the valence band, in eV", "methods_and_checks": ["DFT, in supercells of 120 to 224 sites, with the screened hybrid HSE06, r²SCAN with 1/ε∞ of exact exchange (DD-r²SCAN), the middle-range hybrid HISS and plain r²SCAN. Each has its own band edges and its own curves, along the line between the two charges' minima. A small v is a vacancy. HSE06's levels passed their lab check, missing 55 measured ones, mostly in Si, Ge and GaN, by 0.13 eV on average (10% of the gap), while HISS's and r²SCAN's failed it. HSE06's differences within a host missed by 0.14 eV, nearly their own mean size, its only three in oxides were about 0.4 eV too shallow, and no gate oxide or silicon nitride was checked."], "members": [{"member": "v_O", "note": "It's outside the gap in r²SCAN.", "HSE06": 2.53, "DD-r²SCAN": 3.05, "HISS": 3.23, "r²SCAN": 1.69}, {"member": "v_In–v_O", "note": "It lies on site 2 of In's 2 kinds (6 O at a mean 2.19 Å in the crystal). +1 is never the stable charge. Its own record has further notes.", "HSE06": 1.61, "DD-r²SCAN": 2.07, "HISS": 2.1, "r²SCAN": 0.8}, {"member": "C_O–v_O", "note": "+2 is never the stable charge. +1 is never the stable charge. Its own record has further notes.", "HSE06": 2.11, "DD-r²SCAN": 2.33, "HISS": 2.51, "r²SCAN": 1.18}, {"member": "F_O–v_O", "note": "Its own record has further notes.", "DD-r²SCAN": 2.8, "HISS": 2.89, "r²SCAN": 1.49}, {"member": "Mg_In–v_O", "note": "It lies on site 2 of In's 2 kinds (6 O at a mean 2.19 Å in the crystal). Its own record has further notes. It's outside the gap in r²SCAN.", "HSE06": 0.19, "DD-r²SCAN": 0.71}, {"member": "Zr_In–v_O", "note": "It lies on site 2 of In's 2 kinds (6 O at a mean 2.19 Å in the crystal). Its own record has further notes.", "HSE06": 2.37, "DD-r²SCAN": 2.92, "HISS": 2.99, "r²SCAN": 1.6}, {"member": "Sn_In–v_O", "note": "It lies on site 2 of In's 2 kinds (6 O at a mean 2.19 Å in the crystal). +2 is never the stable charge. Its own record has further notes.", "HSE06": 2.05, "DD-r²SCAN": 2.58, "HISS": 2.64, "r²SCAN": 1.29}, {"member": "Hf_In–v_O", "note": "It lies on site 2 of In's 2 kinds (6 O at a mean 2.19 Å in the crystal). Its own record has further notes.", "HSE06": 2.37, "DD-r²SCAN": 2.92, "HISS": 3.0, "r²SCAN": 1.61}]}, {"quantity": "the mean of the two charges' relaxation energies, in eV", "methods_and_checks": ["DFT, in supercells of 120 to 224 sites, with the screened hybrid HSE06, r²SCAN with 1/ε∞ of exact exchange (DD-r²SCAN), the middle-range hybrid HISS and plain r²SCAN. Each has its own band edges and its own curves, along the line between the two charges' minima. A small v is a vacancy. These missed their lab check: 20 in HSE06, mostly in GaN, were too large by 0.17 eV on average (53% of their mean), as an offset and not a factor, though changes within a host were good to 28%."], "members": [{"member": "v_O", "note": "HSE06's, DD-r²SCAN's, HISS's and r²SCAN's rest on an extended curve.", "r²SCAN": 0.37}, {"member": "v_In–v_O", "note": "It lies on site 2 of In's 2 kinds (6 O at a mean 2.19 Å in the crystal). +1 is never the stable charge. Its own record has further notes.", "HSE06": 1.43, "DD-r²SCAN": 1.51, "HISS": 1.6, "r²SCAN": 1.09}, {"member": "C_O–v_O", "note": "+2 is never the stable charge. +1 is never the stable charge. Its own record has further notes. HSE06's, DD-r²SCAN's, HISS's and r²SCAN's rest on an extended curve."}, {"member": "F_O–v_O", "note": "Its own record has further notes. HSE06's, DD-r²SCAN's, HISS's and r²SCAN's rest on an extended curve.", "HISS": 0.79, "r²SCAN": 0.45}, {"member": "Mg_In–v_O", "note": "It lies on site 2 of In's 2 kinds (6 O at a mean 2.19 Å in the crystal). Its own record has further notes. HSE06's, DD-r²SCAN's and HISS's rest on an extended curve.", "HSE06": 1.1, "DD-r²SCAN": 1.25, "HISS": 1.4}, {"member": "Zr_In–v_O", "note": "It lies on site 2 of In's 2 kinds (6 O at a mean 2.19 Å in the crystal). Its own record has further notes. HSE06's, DD-r²SCAN's, HISS's and r²SCAN's rest on an extended curve.", "HSE06": 0.69, "HISS": 0.84}, {"member": "Sn_In–v_O", "note": "It lies on site 2 of In's 2 kinds (6 O at a mean 2.19 Å in the crystal). +2 is never the stable charge. Its own record has further notes. HSE06's, DD-r²SCAN's, HISS's and r²SCAN's rest on an extended curve.", "HSE06": 0.72, "DD-r²SCAN": 0.8, "HISS": 0.92, "r²SCAN": 0.59}, {"member": "Hf_In–v_O", "note": "It lies on site 2 of In's 2 kinds (6 O at a mean 2.19 Å in the crystal). Its own record has further notes. HSE06's, DD-r²SCAN's, HISS's and r²SCAN's rest on an extended curve.", "DD-r²SCAN": 0.72, "HISS": 0.83}]}, {"quantity": "the classical barrier to capturing an electron, in eV, where the level is in the gap and the curves give one under 2.5", "methods_and_checks": ["DFT, in supercells of 120 to 224 sites, with the screened hybrid HSE06, r²SCAN with 1/ε∞ of exact exchange (DD-r²SCAN), the middle-range hybrid HISS and plain r²SCAN. Each has its own band edges and its own curves, along the line between the two charges' minima. A small v is a vacancy. These missed their lab check: half of 16 in HSE06 were 0.12 to 2.3 eV where the measured activation energy is under 0.09, so a high one doesn't show that the real capture is slow."], "members": [{"member": "v_O", "note": "HSE06's, DD-r²SCAN's and HISS's rest on an extended curve.", "HSE06": 0.07, "DD-r²SCAN": 0.01, "HISS": 0.05}, {"member": "v_In–v_O", "note": "It lies on site 2 of In's 2 kinds (6 O at a mean 2.19 Å in the crystal). +1 is never the stable charge. Its own record has further notes.", "HSE06": 0.04, "DD-r²SCAN": 0.0, "HISS": 0.0, "r²SCAN": 0.03}, {"member": "C_O–v_O", "note": "+2 is never the stable charge. +1 is never the stable charge. Its own record has further notes. HSE06's, DD-r²SCAN's and HISS's rest on an extended curve."}, {"member": "F_O–v_O", "note": "Its own record has further notes. HSE06's, DD-r²SCAN's, HISS's and r²SCAN's rest on an extended curve.", "HSE06": 0.02, "DD-r²SCAN": 0.02, "HISS": 0.0, "r²SCAN": 0.03}, {"member": "Mg_In–v_O", "note": "It lies on site 2 of In's 2 kinds (6 O at a mean 2.19 Å in the crystal). Its own record has further notes."}, {"member": "Zr_In–v_O", "note": "It lies on site 2 of In's 2 kinds (6 O at a mean 2.19 Å in the crystal). Its own record has further notes. HSE06's, DD-r²SCAN's, HISS's and r²SCAN's rest on an extended curve.", "HSE06": 0.05, "DD-r²SCAN": 0.0, "HISS": 0.01, "r²SCAN": 0.08}, {"member": "Sn_In–v_O", "note": "It lies on site 2 of In's 2 kinds (6 O at a mean 2.19 Å in the crystal). +2 is never the stable charge. Its own record has further notes. HSE06's, DD-r²SCAN's, HISS's and r²SCAN's rest on an extended curve.", "HSE06": 0.0, "DD-r²SCAN": 0.03, "HISS": 0.0, "r²SCAN": 0.01}, {"member": "Hf_In–v_O", "note": "It lies on site 2 of In's 2 kinds (6 O at a mean 2.19 Å in the crystal). Its own record has further notes. HSE06's, DD-r²SCAN's, HISS's and r²SCAN's rest on an extended curve.", "HSE06": 0.05, "DD-r²SCAN": 0.0, "HISS": 0.01, "r²SCAN": 0.08}]}, {"quantity": "the classical barrier to capturing a hole, in eV, where the level is in the gap and the curves give one under 2.5", "methods_and_checks": ["DFT, in supercells of 120 to 224 sites, with the screened hybrid HSE06, r²SCAN with 1/ε∞ of exact exchange (DD-r²SCAN), the middle-range hybrid HISS and plain r²SCAN. Each has its own band edges and its own curves, along the line between the two charges' minima. A small v is a vacancy. These missed their lab check: half of 16 in HSE06 were 0.12 to 2.3 eV where the measured activation energy is under 0.09, so a high one doesn't show that the real capture is slow."], "members": [{"member": "v_O", "note": "HSE06's rests on an extended curve."}, {"member": "v_In–v_O", "note": "It lies on site 2 of In's 2 kinds (6 O at a mean 2.19 Å in the crystal). +1 is never the stable charge. Its own record has further notes. HSE06's and DD-r²SCAN's rest on an extended curve.", "HSE06": 0.01, "DD-r²SCAN": 0.07, "HISS": 0.05, "r²SCAN": 0.02}, {"member": "C_O–v_O", "note": "+2 is never the stable charge. +1 is never the stable charge. Its own record has further notes.", "r²SCAN": 0.0}, {"member": "F_O–v_O", "note": "Its own record has further notes."}, {"member": "Mg_In–v_O", "note": "It lies on site 2 of In's 2 kinds (6 O at a mean 2.19 Å in the crystal). Its own record has further notes. DD-r²SCAN's and HISS's rest on an extended curve.", "DD-r²SCAN": 0.04, "HISS": 0.09}, {"member": "Zr_In–v_O", "note": "It lies on site 2 of In's 2 kinds (6 O at a mean 2.19 Å in the crystal). Its own record has further notes."}, {"member": "Sn_In–v_O", "note": "It lies on site 2 of In's 2 kinds (6 O at a mean 2.19 Å in the crystal). +2 is never the stable charge. Its own record has further notes."}, {"member": "Hf_In–v_O", "note": "It lies on site 2 of In's 2 kinds (6 O at a mean 2.19 Å in the crystal). Its own record has further notes."}]}]}